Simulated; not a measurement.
{"formula": "MoNi4", "space_group": "I4/m", "property": "lattice thermal conductivity", "of": {"temperature_K": 300}, "method": {"name": "the phonons' Boltzmann equation with three-phonon, four-phonon and isotope scattering but none by electrons, and wave-like tunnelling between branches, on forces from r²SCAN", "program": "The DFT code, phono3py 4.13 and FourPhonon 1.3, with our own scripts for the force constants", "known_error": "In our test on six metals, against the lattice's part in published calculations that have the electrons' scattering, three came within 15% and three were about 2 to 4 times too high, and four carbides and nitrides that we checked for their high values were 4 to 9 times too high."}, "notes": ["The conductivity is a mean over directions, for the perfect lattice as it is at 0 K, whether or not that survives to this temperature.", "The force constants were fitted to the forces in 138 randomly displaced supercells, without the long-range forces of Born charges, which need a gap.", "In r²SCAN the crystal has no gap, or one of under 0.1 eV. Heat that electrons carry, which is most of a good metal's, is left out, and so is their scattering of phonons. In our test, InAs, InSb and black phosphorus, whose calculated gaps are under 0.1 eV, came within 13% of their measured conductivities. Cu, TiC and θ-TaN came within 15% of the lattice's part in published calculations that have that scattering, but W was 4 times as high. Al was about 2 to 3.5 times as high as published even without it.", "The strongest bonds set the cubic forces' share, which says little of a loosely held atom.", "The carriers' medians are weighted by the heat that each mode carries, and that of the free path needn't be the product of the other two. These medians follow whichever modes still carry the heat, so more scattering can raise them.", "Branches are counted from the lowest at each wavevector.", "The phonons' mesh has 2,430 wavevectors, and a listed mode's share of the heat is that of all its equivalent wavevectors together. The modes nearest Γ also stand for the longer waves that the mesh misses, so their shares, and those of the lowest frequencies, depend on the mesh.", "Tunnelling between branches is in the conductivity, and is left out of the shares of the heat and of the medians. Tunnelling isn't calculated again for any figure in grains, with one isotope or without four-phonon scattering.", "The grains' walls are taken to scatter every phonon.", "The heat capacity and the diffusivity too are the vibrations' alone.", "The supercells' electrons are smeared by 0.2 eV, which weakens any anomaly that comes from the Fermi surface.", "Wavevectors q are in the reciprocal axes of the conventional cell."], "values": {"conductivity_W_per_m_K": 20, "conductivity_by_axis_W_per_m_K": {"a": 18, "b": 18, "c": 22}, "isotopically_pure_conductivity_W_per_m_K": 23, "conductivity_in_100_nm_grains_W_per_m_K": 15, "lattice_thermal_diffusivity_mm2_per_s": 5.8, "isochoric_heat_capacity_MJ_per_m3_K": 3.37, "heat_carriers": {"median_free_path_nm": 15, "median_speed_km_per_s": 2.6, "median_lifetime_ps": 6.8, "percent_of_heat_capacity_that_carries_half_the_heat": 8.1}, "frequency_below_which_heat_is_carried_cm-1": {"50%": 143, "90%": 211}, "percent_of_heat_by_frequency_cm-1": {"0 to 25": 2, "25 to 50": 10, "50 to 75": 9, "75 to 100": 9, "100 to 125": 12, "125 to 150": 14, "150 to 175": 16, "175 to 200": 15, "200 to 225": 9, "225 to 250": 5, "over 250": 1}, "percent_of_heat_by_branch": {"1": 18, "2": 15, "3": 25, "4": 8, "5": 6, "6": 5, "7 to 15": 23}, "modes_that_carry_the_most_heat": [{"branch": 3, "at": "q = (1/9, 0, 0)", "equivalent_wavevectors": 4, "frequency_cm-1": 40, "speed_km_per_s": 6.2, "lifetime_ps": 45, "percent_of_heat": 2.1}, {"branch": 3, "at": "q = (0, 0, 1/15)", "equivalent_wavevectors": 2, "frequency_cm-1": 37, "speed_km_per_s": 5.8, "lifetime_ps": 100, "percent_of_heat": 2.0}, {"branch": 3, "at": "q = (1/9, 0, 1/15)", "equivalent_wavevectors": 8, "frequency_cm-1": 60, "speed_km_per_s": 6.5, "lifetime_ps": 16, "percent_of_heat": 1.4}, {"branch": 1, "at": "q = (1/9, 0, 0)", "equivalent_wavevectors": 4, "frequency_cm-1": 22, "speed_km_per_s": 4.2, "lifetime_ps": 54, "percent_of_heat": 1.2}, {"branch": 3, "at": "q = (1/9, 1/9, 1/15)", "equivalent_wavevectors": 8, "frequency_cm-1": 74, "speed_km_per_s": 6.4, "lifetime_ps": 10, "percent_of_heat": 0.8}, {"branch": 3, "at": "q = (1/9, 1/9, 0)", "equivalent_wavevectors": 4, "frequency_cm-1": 58, "speed_km_per_s": 6.2, "lifetime_ps": 20, "percent_of_heat": 0.8}, {"branch": 2, "at": "q = (1/9, 0, 1/15)", "equivalent_wavevectors": 8, "frequency_cm-1": 33, "speed_km_per_s": 4.0, "lifetime_ps": 23, "percent_of_heat": 0.7}, {"branch": 2, "at": "q = (1/9, 0, 0)", "equivalent_wavevectors": 4, "frequency_cm-1": 25, "speed_km_per_s": 3.9, "lifetime_ps": 34, "percent_of_heat": 0.6}], "heat_capacity_weighted_anharmonic_linewidth_percent_of_frequency": 0.57, "cubic_forces_at_classical_thermal_displacements_percent_of_harmonic": 15, "four_phonon_percent_of_heat_carrying_phonons_scattering": 11, "tunnelling_percent_of_conductivity": 1}, "structure": {"cell": {"a": 5.673, "c": 3.52}, "sites": [["Mo", "2a", 0, 0, 0], ["Ni", "8h", 0.1988, 0.4008, 0]], "relaxed_in": "r²SCAN", "starting_structure": "a measured one from the Crystallography Open Database"}, "ground_state": {"method": "r²SCAN", "program": "dft", "energy_above_hull_meV_per_atom": 6, "magnetic_order": "none"}, "notes_on_the_results": {"notes": ["The conductivity would be 16% higher without four-phonon scattering, and 6% lower in the relaxation-time approximation.", "Our own correction for the longest sound waves, which phono3py's mesh samples poorly, gives 5% of the conductivity.", "A separate calculation of its harmonic spectrum, by frozen waves, found no imaginary mode at its own wavevectors."]}, "run_times": {"this_property": ["Drawing of randomly displaced supercells: 1 s on 4 vCPUs (AMD EPYC).", "r²SCAN single point, 138 runs: from 20 s (20 atoms, 72 k-points) to 2.6 min (30 atoms, 144 k-points) on 16 vCPUs, summing to 1.9 h.", "r²SCAN single point, 4 runs (20 atoms, 4×4×4 k-mesh): 99 s to 1.9 min each on 4 vCPUs (Intel Xeon), summing to 7.0 min.", "phono3py and FourPhonon, phonon Boltzmann transport with three-phonon scattering and randomly sampled four-phonon processes, after a fit of force constants to given forces (5 atoms, 2,430 three-phonon q-points): 3.9 min on 16 vCPUs (AMD EPYC).", "Together these used 31 vCPU-hours."]}}